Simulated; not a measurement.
{"formula": "V6PdGe", "space_group": "Pm-3", "property": "plasma frequency and Fermi velocity", "method": {"name": "r²SCAN", "program": "The DFT code and BoltzTraP2 26.3.1", "known_error": "In our tests on 28 metals, its plasma frequencies missed the measured ones by 13% in the median and were mostly too high, most of all in the magnets Fe and FeSn, at 1.7 and 2.6 times the measured."}, "notes": ["BoltzTraP2 interpolated the bands from 2300 irreducible k-points. The sums over the Fermi surface are at 300 K, without spin–orbit coupling, averaged over magnetic domains. The plasma frequency is Drude's, unscreened. All electrons are taken to have one mean free path λ, which isn't calculated. Correlations that make electrons heavier are left out.", "These are the figures of the magnetic order that is given, and can change much with that order.", "The remaining notes are on the crystal's structure and ground state.", "r²SCAN can give a metal moments that are too large, or that the real one lacks, and can choose the wrong order."], "caution": "The crystal's structure or ground state is in some doubt; see the notes after the results.", "values": {"plasma_frequency_eV": 1.91, "rms_fermi_velocity_1e5_m_per_s": 1.29, "resistivity_times_mean_free_path_1e-16_ohm_m2": 19.4}, "structure": {"cell": {"a": 4.789}, "sites": [["V", "6f", 0.2507, 0, 0.5], ["Pd", "1a", 0, 0, 0], ["Ge", "1b", 0.5, 0.5, 0.5]], "relaxed_in": "r²SCAN", "starting_structure": "a calculated one, made by putting other elements into a structure from the Materials Project or the Crystallography Open Database and relaxing it with the learned potential PET-OMat"}, "ground_state": {"method": "r²SCAN", "program": "dft", "energy_above_hull_meV_per_atom": 28, "magnetic_order": "antiferromagnetic"}, "notes_on_the_results": {"notes": ["On their own k-mesh, these sums have 1.15 states per eV and atom at the Fermi level.", "The remaining notes are on the crystal's structure and ground state.", "In its magnetic order, a distortion strains the crystal by up to 0.7% and shifts atoms by up to 0.02 Å, which is averaged out in the structure that is given."]}, "run_times": {"this_property": ["r²SCAN single point with band energies, 10 runs (8 atoms, 864 k-points, spin-polarised): from 25 s (bands at 120 k-points) to 58 s (bands at 767 k-points) on 16 vCPUs (AMD EPYC), summing to 7.1 min.", "BoltzTraP2, band interpolation and Boltzmann transport, 4 runs (8 atoms, 12 bands): from 6 s (120 irreducible k-points) to 49 s (2,300 irreducible k-points) on 4 vCPUs (AMD EPYC), summing to 72 s.", "Together these used 2.0 vCPU-hours."]}}